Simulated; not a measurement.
{"formula": "Na2Al2Te3S", "space_group": "C2", "property": "effective masses", "method": {"name": "r²SCAN+rVV10 without spin–orbit coupling or phonons, as the bare bands' conductivity masses, averaged over each edge's carriers at 300 K", "program": "The DFT code and BoltzTraP2 26.3.1", "known_error": "In our tests against HSE06 with spin–orbit coupling, r²SCAN's mean masses were 8% off for the electrons of 12 semiconductors and 13% off for the holes of nine, which were mostly too light."}, "notes": ["A carrier's mass is the harmonic mean over directions.", "The distance to the next band is the least at one k-point, among the states within 0.1 eV of the edge.", "Spin–orbit coupling on its heavy atoms can change the masses markedly.", "Coordinates of k are in the reciprocal axes of the conventional cell.", "The remaining notes are on the crystal's structure and ground state.", "The gap in r²SCAN+rVV10 is typically 20 to 30% too narrow, by our tests."], "structure": {"cell": {"a": 11.656, "b": 7.054, "c": 6.856, "beta": 122.37}, "sites": [["Na", "4c", 0.0936, 0, 0.8271], ["Al", "4c", 0.1172, 0.5416, 0.3831], ["Te", "2a", 0, 0.3438, 0], ["Te", "4c", 0.2497, 0.288, 0.7051], ["S", "2b", 0, 0.7107, 0.5]], "relaxed_in": "r²SCAN+rVV10", "starting_structure": "a calculated one from the Open Quantum Materials Database"}, "values": {"electron_mass_mₑ": 0.3, "electron_masses_by_direction_mₑ": {"at 8° from the normal to the bc plane": 0.23, "at 8° from c": 0.31, "along b": 0.43}, "electron_density_of_states_mass_mₑ": 0.3, "effective_density_of_conduction_states_at_300_K_per_cm3": 4.1e+18, "conduction_bottom_at": "Γ", "distance_to_the_next_conduction_band_eV": 0.26, "hole_mass_mₑ": 1.2, "hole_masses_by_direction_mₑ": {"along c": 0.69, "along b": 1.6, "normal to the bc plane": 2.7}, "hole_density_of_states_mass_mₑ": 1.6, "effective_density_of_valence_states_at_300_K_per_cm3": 4.8e+19, "valence_top_at": "zone-boundary point k = (1, 0, −0.5)", "distance_to_the_next_valence_band_eV": 0.45}, "ground_state": {"method": "r²SCAN+rVV10", "program": "dft", "energy_above_hull_meV_per_atom": 17, "magnetic_order": "none"}, "run_times": {"this_property": ["r²SCAN+rVV10 single point with band energies, 6 runs (8 atoms, 48 k-points): from 8 s (bands at 71 k-points) to 34 s (bands at 320 k-points) on 16 vCPUs, summing to 98 s.", "BoltzTraP2, band interpolation and Boltzmann transport (8 atoms, 4 bands, 652 irreducible k-points): 38 s on 4 vCPUs (AMD EPYC).", "Together these used 29 vCPU-minutes."]}}